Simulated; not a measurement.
{"formula": "Sc4PtCu3", "space_group": "P4/mmm", "property": "Bader charges", "method": {"name": "r²SCAN, with Bader's analysis of the density", "program": "our DFT code", "known_error": "In our tests on over 100 crystals, our DFT code's and VASP's mean charges of an element differed by 0.01 e in the median, and by about 0.3 e at most, in perchlorates, where our DFT code's match a calculation with all the electrons."}, "notes": ["Sites are numbered by element in the order of the structure's list, and are given only where an element's atoms differ by 0.05 e or more.", "A Bader charge is not an oxidation state: in a salt it's usually smaller, and in an alloy it also counts how the atoms share the space.", "Our own script averages the atoms' charges, and gives any maximum of the density on a bond between two like atoms of a non-metal or metalloid to those atoms.", "Electrons between the atoms, as in an electride, count as an atom's unless the density has a maximum there.", "The values leave out spin–orbit coupling."], "structure": {"cell": {"a": 4.596, "c": 6.487}, "sites": [["Sc", "4i", 0, 0.5, 0.2511], ["Pt", "1a", 0, 0, 0], ["Cu", "1b", 0, 0, 0.5], ["Cu", "1c", 0.5, 0.5, 0], ["Cu", "1d", 0.5, 0.5, 0.5]], "relaxed_in": "r²SCAN", "starting_structure": "a calculated one from the Alexandria database"}, "values": {"mean_charges_e": {"Sc": 1.55, "Pt": -2.21, "Cu": -1.32}, "charges_of_unlike_sites_e": {"Cu1": -1.32, "Cu2": -1.13, "Cu3": -1.52}, "mean_basin_volumes_Å3": {"Sc": 11.2, "Pt": 28.4, "Cu": 21.3}}, "ground_state": {"method": "r²SCAN", "program": "our DFT code", "energy_above_hull_meV_per_atom": 7, "magnetic_order": "none"}, "notes_on_the_results": {"notes": ["The remaining notes are on the crystal's structure and ground state.", "The crystal lies 7 meV per atom above another structure of this formula, one built by analogy with a form of Sc₄Ni₃Pt, in space group R-3m."]}, "run_times": {"this_property": ["Our DFT code, r²SCAN single point with Bader charges (8 atoms, 640 k-points): 27 s on 4 vCPUs (AMD EPYC)."]}}